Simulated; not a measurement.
{"formula": "MgZnTe2", "space_group": "P3m1", "property": "dielectric response", "method": {"name": "r²SCAN perturbation theory for the field, and r²SCAN+rVV10 finite displacements for the vibrations, at 0 K", "program": "dft", "known_error": "In our tests against measurements, in r²SCAN, electronic permittivities of main-group and closed-shell compounds were typically 4% too high (65 crystals), and static ones under 20 were 4% off (85, mostly measured at room temperature)."}, "notes": ["The indices and the reflectance, at normal incidence, hold well below the gap and above the vibrations, and the polarisability is by Clausius and Mossotti's relation. A single permittivity is a mean over directions, and the single index and the reflectance follow from the mean electronic permittivity. The principal indices are listed lowest first, and the birefringence is their spread.", "Tensors have x along a and y in the plane of a and b, and a Born tensor is that of the atom at its site's listed position, with a row for each direction of the field. An element's sites are numbered in the structure's order.", "The listed frequencies are harmonic, at Γ and transverse, with each degenerate set given once. Stability away from Γ wasn't calculated.", "The static permittivity is for a cell that keeps its shape, so it leaves out any part from a piezoelectric strain.", "The values leave out spin–orbit coupling.", "The remaining notes are on the crystal's structure and ground state.", "The gap in r²SCAN+rVV10 is typically 20 to 30% too narrow, by our tests.", "With spin–orbit coupling a gap in r²SCAN+rVV10 is usually too narrow, so it needn't be nearer the real one than the gap without."], "caution": "The crystal's structure or ground state is in some doubt; see the notes after the results.", "structure": {"cell": {"a": 4.411, "c": 7.3}, "sites": [["Mg", "1a", 0, 0, 0], ["Zn", "1b", "1/3", "2/3", 0.4986], ["Te", "1a", 0, 0, 0.3829], ["Te", "1b", "1/3", "2/3", 0.8605]], "relaxed_in": "r²SCAN+rVV10", "starting_structure": "a calculated one from the Alexandria database"}, "values": {"static_permittivity": 8.83, "electronic_permittivity": 6.29, "ionic_permittivity": 2.55, "refractive_index": 2.51, "principal_refractive_indices": [2.483, 2.519, 2.519], "birefringence": 0.036, "reflectance_below_the_gap": 0.185, "electronic_polarisability_Å3_per_formula_unit": 18.7, "static_permittivity_tensor": [[8.89, 0, 0], [0, 8.89, 0], [0, 0, 8.71]], "electronic_permittivity_tensor": [[6.34, 0, 0], [0, 6.34, 0], [0, 0, 6.17]], "born_charges_e": [{"site": "Mg", "mean": 1.9, "tensor": [[1.76, 0, 0], [0, 1.76, 0], [0, 0, 2.18]]}, {"site": "Zn", "mean": 2.05, "tensor": [[2.14, 0, 0], [0, 2.14, 0], [0, 0, 1.88]]}, {"site": "Te1", "mean": -2.05, "tensor": [[-2.15, 0, 0], [0, -2.15, 0], [0, 0, -1.85]]}, {"site": "Te2", "mean": -1.9, "tensor": [[-1.75, 0, 0], [0, -1.75, 0], [0, 0, -2.2]]}], "infrared_active_frequencies_cm-1": [39, 130, 158, 174, 259, 268], "permittivity_that_each_adds": [0.01, 0.01, 1.06, 0.45, 0.63, 0.39], "other_optical_frequencies_cm-1": [], "highest_polar_longitudinal_frequency_cm-1": 295}, "ground_state": {"method": "r²SCAN+rVV10", "program": "dft", "energy_above_hull_meV_per_atom": 27, "magnetic_order": "none"}, "notes_on_the_results": {"notes": ["Of the 2.55 that the ions add to the mean permittivity, 1.06 comes from the vibration at 158 cm⁻¹ (kinetic energy 64% Zn and 36% Te), 0.63 from that at 259 cm⁻¹ (84% Mg and 16% Te) and 0.45 from that at 174 cm⁻¹ (72% Zn and 28% Te). The polar vibrations' mean frequency, weighted by what each adds and taken over inverse squares, is 188 cm⁻¹. That leaves out those under 158 cm⁻¹, which together add only 0.02.", "The lowest optical vibration's kinetic energy is 74% Te and 17% Zn, and the highest one's 92% Mg.", "The remaining notes are on the crystal's structure and ground state.", "Another structure of this formula, one from Alexandria in space group I-42d, lies 11 meV per atom below the crystal."]}, "run_times": {"this_property": ["r²SCAN+rVV10 finite-difference Γ-point phonons with their ground state (4 atoms, 144 k-points): 16 s on 16 vCPUs (AMD EPYC).", "r²SCAN DFPT permittivity and Born charges with their ground state (4 atoms, 144 k-points, 405-point k-mesh for the density and further k-points of its own for the field's response): 51 s on 4 vCPUs (AMD EPYC).", "Together these used 7.7 vCPU-minutes."]}}